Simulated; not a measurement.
{"formula": "LaNbO4", "space_group": "P2/c", "property": "phonon spectrum", "method": {"name": "harmonic phonons by finite displacements in r²SCAN", "program": "The DFT code for the forces and phonopy 4.13 for the interpolation, with our own scripts for the force constants and sums", "known_error": "In our tests of r²SCAN on insulators without moments, the highest optical frequency at Γ, without any longitudinal shift, was typically 1.3% from the measured one (91 crystals) and the entropy at 298 K 1.2% (62), with nine in ten within about 6 and 4%, but one soft polar mode was 30% too low."}, "notes": ["The force constants are from frozen waves at 8 distinct wavevectors, on a superlattice that is at least 10 Å across.", "The LO–TO splitting is from Born charges and ε∞ found by perturbation theory with r²SCAN.", "The optical frequencies at Γ are without the shift of the longitudinal modes.", "The sums over the modes are given whether or not the crystal survives to each temperature, and leave out anharmonicity and thermal expansion.", "An instability between the calculated wavevectors could be missed, as could a weak one to a uniform strain.", "The Debye temperature is that of a Debye spectrum with the same mean frequency, and can lie far from the usual one, which rests on the sound waves.", "The dispersion's lines are in the reciprocal axes of the conventional cell, and run from Γ up to the wave that doubles the primitive cell. A point with * is interpolated, which is least sure for the lowest branches, and can make a real mode imaginary. At ζ = 0 the longitudinal modes have their shift for that direction.", "Wavevectors q are in the reciprocal axes of the conventional cell.", "The remaining notes are on the crystal's structure and ground state.", "In a wide-gap oxide of Ti, V, Nb, Ta, Mo or W, the gap in r²SCAN is typically 0 to 15% below the measured edge of absorption, by our tests."], "caution": "The crystal's structure or ground state is in some doubt; see the notes after the results.", "values": {"has_imaginary_modes": false, "highest_frequency_cm-1": 823, "optical_frequencies_at_gamma_cm-1": [109, 122, 128, 147, 153, 155, 172, 174, 184, 204, 225, 237, 251, 271, 277, 294, 304, 320, 368, 372, 381, 387, 468, 471, 504, 511, 566, 593, 619, 638, 639, 764, 788], "highest_longitudinal_frequency_at_gamma_cm-1": 823, "frequencies_at_zone_boundary_cm-1": {"q = (1/2, 0, 0)": [66, 77, 100, 114, 129, 149, 160, 164, 166, 186, 188, 188, 223, 231, 241, 249, 259, 276, 289, 314, 334, 378, 378, 399, 429, 435, 466, 480, 551, 566, 578, 603, 629, 774, 784, 823], "q = (0, 1/2, 0)": [71, 78, 84, 108, 124, 133, 134, 152, 172, 173, 181, 185, 237, 244, 250, 271, 273, 282, 295, 295, 304, 336, 402, 405, 413, 456, 464, 487, 507, 592, 635, 638, 648, 658, 795, 811], "q = (0, 0, 1/2)": [80, 80, 100, 100, 135, 135, 158, 158, 171, 171, 185, 185, 244, 244, 254, 254, 274, 274, 313, 313, 326, 326, 352, 352, 440, 440, 482, 482, 581, 581, 608, 608, 699, 699, 775, 775], "q = (1/2, 1/2, 0)": [82, 99, 109, 116, 138, 139, 143, 152, 154, 184, 187, 188, 235, 240, 255, 263, 271, 287, 299, 314, 339, 367, 368, 406, 419, 421, 470, 477, 578, 578, 594, 597, 651, 748, 761, 795], "q = (1/2, 1/2, 1/2)": [87, 87, 91, 91, 118, 118, 145, 145, 190, 190, 204, 204, 231, 231, 256, 256, 293, 293, 317, 317, 336, 336, 399, 399, 421, 421, 474, 474, 559, 559, 618, 618, 674, 674, 777, 777], "q = (1/2, 0, 1/2)": [91, 91, 117, 117, 129, 129, 138, 138, 180, 180, 201, 201, 238, 238, 262, 262, 285, 285, 310, 310, 328, 328, 361, 361, 435, 435, 486, 486, 555, 555, 598, 598, 706, 706, 778, 778], "q = (0, 1/2, 1/2)": [95, 95, 114, 114, 135, 135, 165, 165, 174, 174, 182, 182, 225, 225, 275, 275, 289, 289, 303, 303, 330, 330, 396, 396, 411, 411, 469, 469, 539, 539, 607, 607, 691, 691, 797, 797]}, "dispersion_cm-1": {"(ζ, 0, 0)": {"ζ = 0": [0, 0, 0, 109, 122, 128, 147, 153, 155, 172, 184, 204, 220, 225, 237, 271, 273, 294, 304, 320, 326, 368, 372, 381, 388, 468, 471, 504, 532, 566, 593, 619, 639, 764, 788, 821], "ζ = 1/4*": [42, 43, 103, 114, 122, 133, 139, 155, 161, 170, 185, 213, 216, 234, 237, 262, 269, 287, 292, 319, 328, 373, 379, 391, 394, 462, 469, 490, 541, 566, 586, 612, 633, 769, 786, 822], "ζ = 1/2": [66, 77, 100, 114, 129, 149, 160, 164, 166, 186, 188, 188, 223, 231, 241, 249, 259, 276, 289, 314, 334, 378, 378, 399, 429, 435, 466, 480, 551, 566, 578, 603, 629, 774, 784, 823]}, "(0, ζ, 0)": {"ζ = 0": [0, 0, 0, 109, 122, 128, 147, 155, 172, 173, 174, 184, 204, 237, 240, 251, 271, 277, 294, 304, 320, 372, 381, 387, 430, 468, 471, 510, 511, 593, 619, 638, 639, 677, 788, 815], "ζ = 1/4*": [41, 49, 76, 101, 123, 129, 138, 167, 169, 172, 176, 179, 230, 239, 245, 262, 267, 277, 291, 301, 317, 353, 386, 397, 426, 466, 474, 490, 509, 592, 632, 636, 639, 670, 792, 813], "ζ = 1/2": [71, 78, 84, 108, 124, 133, 134, 152, 172, 173, 181, 185, 237, 244, 250, 271, 273, 282, 295, 295, 304, 336, 402, 405, 413, 456, 464, 487, 507, 592, 635, 638, 648, 658, 795, 811]}, "(0, 0, ζ)": {"ζ = 0": [0, 0, 0, 109, 122, 128, 147, 153, 165, 172, 181, 184, 204, 225, 237, 261, 271, 294, 295, 304, 320, 368, 372, 381, 440, 468, 471, 504, 566, 593, 599, 619, 639, 737, 764, 788], "ζ = 1/4*": [48, 49, 93, 116, 117, 133, 145, 160, 160, 170, 183, 184, 221, 237, 246, 260, 282, 288, 289, 301, 328, 354, 361, 368, 436, 462, 476, 486, 571, 592, 600, 616, 660, 728, 767, 784], "ζ = 1/2": [80, 80, 100, 100, 135, 135, 158, 158, 171, 171, 185, 185, 244, 244, 254, 254, 274, 274, 313, 313, 326, 326, 352, 352, 440, 440, 482, 482, 581, 581, 608, 608, 699, 699, 775, 775]}}, "density_of_states": {"bin_width_cm-1": 50, "percent_of_modes": [0, 6, 13, 13, 7, 13, 7, 6, 6, 6, 2, 5, 5, 2, 1, 5, 1]}, "mean_frequency_cm-1": 343, "mean_frequency_by_element_cm-1": {"La": 141, "Nb": 259, "O": 415}, "debye_temperature_of_the_mean_frequency_K": 658, "widest_gap_cm-1": 0, "zero_point_energy_meV_per_atom": 63.8, "vibrational_free_energy_meV_per_atom": {"50 K": 64, "100 K": 62, "200 K": 52, "298 K": 35, "600 K": -55, "1000 K": -230}, "vibrational_entropy_J_per_K_mol_atoms": {"50 K": 1.3, "100 K": 5.1, "200 K": 13.5, "298 K": 20.5, "600 K": 35.6, "1000 K": 47.8}, "isochoric_heat_capacity_J_per_K_mol_atoms": {"50 K": 3.1, "100 K": 8.5, "200 K": 15.7, "298 K": 19.4, "600 K": 23.2, "1000 K": 24.3}, "isochoric_specific_heat_at_298_K_J_per_g_K": 0.394, "mean_on_site_force_constant_N_per_m": {"La": 199, "Nb": 544, "O": 197}, "rms_displacement_along_one_axis_at_298_K_Å": {"La": 0.067, "Nb": 0.064, "O": 0.086}, "rms_displacement_along_one_axis_at_0_K_Å": {"La": 0.032, "Nb": 0.033, "O": 0.058}, "rms_displacement_by_axis_at_298_K_Å": {"La": {"a": 0.067, "b": 0.068, "c": 0.067}, "Nb": {"a": 0.063, "b": 0.068, "c": 0.058}, "O": {"a": 0.084, "b": 0.086, "c": 0.087}}}, "measured": ["Measured on LaNbO4 (monoclinic fergusonite, C2/c): highest zone-centre phonon 803.4 cm⁻¹ (powder, 300 K, Raman spectroscopy).", "Measured on LaNbO4 (C2/c): highest zone-centre phonon 803 cm⁻¹ (at room temperature, by Raman spectroscopy, on a polycrystal)."], "structure": {"cell": {"a": 5.299, "b": 5.711, "c": 5.496, "beta": 95.76}, "sites": [["La", "2e", 0, 0.2396, 0.25], ["Nb", "2f", 0.5, 0.69, 0.25], ["O", "4g", 0.2627, 0.0981, 0.6105], ["O", "4g", 0.275, 0.4393, 0.9834]], "relaxed_in": "r²SCAN", "starting_structure": "a calculated one from the Alexandria database"}, "ground_state": {"method": "r²SCAN", "program": "dft", "energy_above_hull_meV_per_atom": 7, "magnetic_order": "none"}, "notes_on_the_results": {"notes": ["The zone's boundary is listed only where a wave doubles the cell. The softest mode there has 60% of its kinetic energy on La, 29% on O and 11% on Nb, and moves the atoms mostly along c. O moves furthest.", "The spectrum has no gap wider than 6 cm⁻¹.", "The remaining notes are on the crystal's structure and ground state.", "The crystal lies 7 meV per atom above another structure of this formula, a measured one (COD 1525401) in space group C2/c."]}, "run_times": {"this_property": ["r²SCAN single point, 85 runs: from 10 s (12 atoms, 64 k-points) to 39 s (24 atoms, 32 k-points) on 4 vCPUs (AMD EPYC), summing to 38 min.", "r²SCAN DFPT permittivity and Born charges with their ground state (12 atoms, 60 k-points, further k-points of its own for the field's response): 9 s on 16 vCPUs (AMD EPYC).", "phonopy, phonon spectrum and thermal properties from given force constants (12 atoms): 5 s on 4 vCPUs (Intel Xeon).", "phonopy, phonon density of states from given force constants (12 atoms): 3 s on 4 vCPUs (Intel Xeon).", "phonopy, phonon dispersion from given force constants (12 atoms): 1 s on 4 vCPUs (Intel Xeon).", "Together these used 2.6 vCPU-hours."]}}